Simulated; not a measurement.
{"formula": "ZrAu2Zn", "space_group": "Pmmn", "property": "electric field gradients and quadrupole couplings", "method": {"name": "r²SCAN", "program": "dft", "known_error": "These runs use's own PAW data, which differ from the ground state's."}, "notes": ["The gradients are for atoms at rest. Vzz is the tensor's principal value of largest size. A coupling is the size of eQVzz/h, for the isotope's tabulated quadrupole moment Q (Stone, IAEA, INDC(NDS)-0833, 2021).", "Spin–orbit coupling is left out, which can move the gradients at and beside Au. In our tests it moved some heavy elements' by next to nothing, and Bi's in Bi₂Se₃ by over half."], "caution": "Some of these results are doubtful; see the notes after them.", "values": {"sites": {"Zr": {"Vzz_1e21_V_per_m2": -0.52, "asymmetry": 0.25, "isotope": "91Zr", "quadrupole_coupling_size_MHz": 2.19, "highest_NQR_line_MHz": 0.651}, "Au": {"Vzz_1e21_V_per_m2": 2.33, "asymmetry": 0.28, "Vzz_axis": "at 86° to its shortest bond (to Zn)", "isotope": "197Au", "quadrupole_coupling_size_MHz": 30.8, "highest_NQR_line_MHz": 15.6}, "Zn": {"Vzz_1e21_V_per_m2": -0.68, "asymmetry": 0.09, "isotope": "67Zn", "quadrupole_coupling_size_MHz": 2.0, "highest_NQR_line_MHz": 0.6}}}, "structure": {"origin_choice": 2, "cell": {"a": 4.677, "b": 6.468, "c": 4.696}, "sites": [["Zr", "2a", 0.25, 0.25, 0.2245], ["Au", "4e", 0.25, 0.5002, 0.7212], ["Zn", "2b", 0.25, 0.75, 0.2293]], "relaxed_in": "r²SCAN", "starting_structure": "a guess, made by putting other elements into another crystal's structure, and relaxing or resizing it with learned potentials"}, "ground_state": {"method": "r²SCAN", "program": "dft", "energy_above_hull_meV_per_atom": 0, "magnetic_order": "none"}, "notes_on_the_results": {"notes": ["At Au, a coarser mesh of k-points changes the gradient by 8%.", "By Löwdin's projections in the DFT code, Au's d orbitals hold 9.62 electrons, and dxy + dx²−y² − (dxz + dyz)/2 − dz² is +0.01, with z along the axis of Vzz. These counts move charge from anions to cations, so they compare only between sites with like neighbours, and to about 0.03 electron. A positive imbalance makes Vzz more positive, but uneven p orbitals, which aren't counted, often outweigh it.", "The gradient at Au is less sure than the known error says. Those of linear gold(I) were 11 to 38% too small, and those of square-planar gold(III) up to 1.9 mm/s off, most of all where the measured one is near zero.", "At Zr and Zn, a coarser mesh of k-points may change the gradient by up to a quarter, or by 0.04 × 10²¹ V/m² where it is small."]}, "run_times": {"this_property": ["r²SCAN single point with electric field gradients (8 atoms, 2,808 k-points): 3.0 min on 4 vCPUs (Intel Xeon).", "r²SCAN single point with electric field gradients on a coarser k-mesh as a check (8 atoms, 1,260 k-points): 85 s on 4 vCPUs (Intel Xeon).", "r²SCAN single point (8 atoms, 640 k-points): 53 s on 4 vCPUs (Intel Xeon).", "Together these used 21 vCPU-minutes."]}}